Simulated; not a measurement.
{"formula": "NaCuCl4", "space_group": "P2_1/c", "property": "spin–orbit splittings at the band edges", "method": {"name": "r²SCAN with spin–orbit coupling", "program": "dft", "known_error": "In our tests on 11 semiconductors with no atom heavier than tellurium, r²SCAN's split-off energies were typically 5% under the measured ones (in Carrier and Wei, arXiv:cond-mat/0403409), while its gaps are usually too narrow, and its spin splittings have had only one test against measurement (Sakano et al., arXiv:1205.3005)."}, "notes": ["The bands, and so the gap, were made self-consistent with spin–orbit coupling, with no atom moved.", "The crystal has an inversion, which with time reversal keeps every level twofold, so no band's spins are split.", "Coordinates of k are in the reciprocal axes of the conventional cell."], "caution": "The crystal's structure or ground state is in some doubt; see the notes after the results.", "structure": {"cell": {"a": 6.762, "b": 6.066, "c": 7.484, "beta": 117.21}, "sites": [["Na", "2a", 0, 0, 0], ["Cu", "2d", 0.5, 0, 0.5], ["Cl", "4e", 0.1685, 0.1384, 0.3899], ["Cl", "4e", 0.365, 0.7653, 0.7807]], "relaxed_in": "r²SCAN+rVV10", "starting_structure": "a calculated one from the Alexandria database"}, "values": {"r²SCAN_gap_without_the_coupling_eV": 0.84, "r²SCAN_gap_with_the_coupling_eV": 0.83, "valence_top_at": "Γ", "conduction_bottom_at": "near k = (0.33, 0, −0.67)", "valence_spin_splitting_meV": 0, "valence_spin_splitting_coefficient_α_eV_Å": 0, "conduction_spin_splitting_meV": 0, "conduction_spin_splitting_coefficient_α_eV_Å": 0}, "ground_state": {"method": "r²SCAN+rVV10", "program": "dft", "energy_above_hull_meV_per_atom": 52, "magnetic_order": "none"}, "notes_on_the_results": {"notes": ["Without the coupling, neither edge is a threefold level that lies clear of the other bands, so no split-off energy is given.", "The remaining notes are on the crystal's structure and ground state.", "At its size, the gap in r²SCAN+rVV10 is typically 20 to 40% too narrow, by our tests, and can be under half the real one."]}, "run_times": {"this_property": ["r²SCAN single point, 2 runs (12 atoms): 6 s (36 k-points) and 12 s (150 k-points) on 4 vCPUs (Intel Xeon).", "r²SCAN single point with band energies, 2 runs (12 atoms, 90 k-points): 10 s (bands at 50 k-points) and 17 s (bands at 163 k-points) on 16 vCPUs (Intel Xeon).", "r²SCAN single point with band energies (12 atoms, 90 k-points, bands at 25 k-points): 13 s on 4 vCPUs (Intel Xeon).", "r²SCAN+SOC single point with band energies (12 atoms, 60 k-points, with a search for the band edges over many further k-points): 13 s on 16 vCPUs (Intel Xeon).", "Together these used 13 vCPU-minutes."]}}